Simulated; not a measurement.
{"formula": "La3AgZn", "space_group": "Cmcm", "property": "magnetic ground state among collinear orders", "method": {"name": "r²SCAN", "program": "dft", "known_error": "On metals with no moment on V to Ni or in an f shell in our tests, it told rightly whether a magnet has a net moment or is an antiferromagnet in 4 of 7, gave moments to 7 of 18 that have no magnetic order, and made weak magnets' moments several times too large. Its competing phases and elements may have used any of our builds. Put on one zero, their energies agreed within 0.13 meV per atom in nine of ten, but about one magnetic run in fifty ended in another state."}, "notes": ["The moments are spins alone, and a site's is that within a sphere whose radius is about 0.4 of its atom's shortest bond.", "A label such as La1 counts that element's sites, in the structure's order.", "The polarisation is averaged over about 0.1 eV."], "caution": "Some of these results are doubtful; see the notes after them.", "structure": {"cell": {"a": 5.397, "b": 20.226, "c": 5.397}, "sites": [["La", "4c", 0, 0.0656, 0.25], ["La", "4c", 0, 0.2496, 0.25], ["La", "4c", 0, 0.4325, 0.25], ["Ag", "4c", 0, 0.6556, 0.25], ["Zn", "4c", 0, 0.8457, 0.25]], "relaxed_in": "r²SCAN", "starting_structure": "a calculated one from the Alexandria database"}, "values": {"magnetic_order": "ferrimagnetic", "kind_of_order_is_decided_in_this_method": false, "net_moment_μB_per_formula_unit": 0.35, "magnetisation_T": 0.028, "site_moments_μB": {"La1": [0.23, -0.23], "La2": 0.13, "La3": [0.21, -0.21], "Ag": [0.03, 0.0], "Zn": [0.05, -0.05]}, "spin_polarisation_at_fermi_level_percent": 11, "list_of_orders": [{"order": "the ground state's order (spins opposed in none of the La1–La1 pairs at 3.79 Å, none at 5.40 Å, none of the La3–La3 pairs at 5.40 Å and all of the La1–La3 pairs at 7.42 Å)", "energy_meV_per_magnetic_atom": -0.9}, {"order": "parallel spins", "energy_meV_per_magnetic_atom": 0}, {"order": "parallel spins (0.2 μB on only half of the La)", "energy_meV_per_magnetic_atom": 1.8}]}, "ground_state": {"method": "r²SCAN", "program": "dft", "energy_above_hull_meV_per_atom": 19}, "notes_on_the_results": {"notes": ["By their coarse meshes of k-points, the list's energies can be several meV off.", "The magnetic order is undecided, since the lowest states are too close to rank with confidence. One of them has a net moment of 1.2 μB per formula unit, and the values are for another. Spins are opposed in half of the La2–La3 pairs at 3.70 Å and in half of the La1–La2 pairs at 3.72 Å. DFT often gives a metal weak moments that the real one lacks, so this one's may not be real.", "This is the lowest state found from 21 collinear starts. The list's distances and energies, per La, are from rougher runs with fewer k-points, on the structure relaxed from parallel spins. With the full k-points, and relaxed only where that promised a gain, this state lies 1.3 meV per La below parallel spins. Relaxing this order promised next to no gain, so its structure is the one to which the parallel start relaxed. The list leaves out further states, from +2.6 up."]}}